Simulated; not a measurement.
{"material": "amorphous Si₈₁La₁₉ oxide", "nominal_atomic_percent": {"La": 6.54, "O": 65.58, "Si": 27.88}, "how_its_cells_were_made": "The learned potential PET-MAD-S 1.6 cooled 6 melts of about 99 atoms (starting temperature 3800 to 4400 K) at 84 to 97 K/ps, with its pressure corrected to DFT's, to 45% of their starting temperature, and then to 300 K in a few ps. VASP, in r²SCAN+rVV10 without spin, then relaxed each glass's atoms and volume at 0 K. Springs kept the hot anions from pairing. So fast a quench leaves more disorder than a real glass has, and the composition may really crystallise or unmix.", "cell": "Number 2 of 6. One cell's values scatter about the glass's.", "atoms_in_the_cell": {"La": 6, "O": 63, "Si": 27}, "structure": {"method": "A learned potential's quench, last relaxed in r²SCAN+rVV10 by our DFT code.", "cubic_cell_side_angstrom": 10.998, "positions_angstrom": {"La": [[8.25, 8.04, 3.63], [9.5, 4.62, 6.75], [2.7, 6.38, 6.55], [5.48, 10.0, 9.44], [3.93, 5.64, 3.1], [6.17, 10.93, 2.07]], "O": [[8.03, 8.66, 9.98], [2.16, 6.93, 4.25], [2.3, 8.57, 0.11], [7.98, 2.83, 9.88], [10.18, 9.66, 0.16], [4.58, 3.12, 9.84], [6.81, 5.02, 10.77], [9.93, 9.61, 3.22], [6.44, 3.26, 5.03], [4.72, 6.87, 7.51], [8.1, 9.59, 5.34], [6.87, 0.5, 10.71], [7.65, 10.1, 7.91], [9.27, 5.65, 4.57], [2.71, 3.81, 3.3], [2.94, 2.11, 0.7], [5.4, 0.95, 4.01], [1.22, 8.58, 7.17], [9.2, 3.66, 2.83], [7.8, 9.26, 1.52], [5.68, 9.88, 6.28], [2.11, 10.78, 1.69], [3.77, 8.66, 5.1], [7.23, 1.03, 6.07], [2.48, 4.56, 10.84], [0.36, 2.26, 7.1], [6.86, 3.2, 1.72], [2.33, 6.64, 9.2], [1.95, 0.1, 6.93], [0.61, 10.38, 9.06], [8.77, 1.59, 1.12], [6.22, 5.77, 2.35], [4.62, 4.21, 1.14], [2.66, 2.42, 8.38], [2.02, 4.26, 6.56], [4.47, 5.08, 5.29], [10.97, 6.33, 6.92], [8.66, 5.08, 8.73], [7.81, 1.57, 3.54], [0.83, 4.32, 8.84], [0.38, 6.15, 10.77], [4.79, 0.86, 8.43], [6.7, 5.2, 6.68], [0.24, 3.9, 4.31], [9.3, 4.68, 0.27], [1.43, 9.58, 4.25], [5.96, 9.12, 3.58], [10.73, 5.65, 2.29], [4.42, 10.17, 0.69], [3.02, 9.28, 8.73], [6.17, 7.43, 5.4], [0.95, 2.06, 2.47], [4.66, 7.87, 10.12], [9.38, 0.67, 9.72], [7.34, 7.49, 7.74], [0.57, 1.04, 0.06], [9.77, 8.46, 7.99], [3.22, 8.57, 2.52], [4.93, 3.27, 7.24], [9.29, 7.29, 0.91], [10.4, 8.4, 5.38], [1.76, 1.82, 4.93], [10.76, 0.12, 5.46]], "Si": [[10.7, 10.93, 10.28], [8.23, 2.54, 2.3], [8.84, 8.79, 0.41], [6.62, 1.69, 4.69], [5.55, 4.17, 6.05], [2.55, 8.47, 4.01], [3.63, 3.44, 0.1], [1.48, 2.93, 3.76], [1.71, 9.91, 7.99], [10.82, 9.76, 4.5], [5.39, 8.85, 5.04], [10.12, 4.77, 3.52], [1.52, 3.31, 7.7], [0.94, 1.05, 6.08], [1.48, 5.39, 9.89], [1.64, 1.27, 1.25], [8.19, 1.39, 10.58], [7.24, 10.44, 6.34], [8.17, 4.43, 10.1], [4.3, 2.36, 8.42], [6.23, 4.63, 1.24], [10.16, 5.93, 0.8], [3.03, 9.54, 1.21], [3.13, 7.98, 9.82], [10.77, 7.91, 6.85], [8.24, 8.64, 8.38], [6.17, 6.75, 6.9]]}}, "density": {"method": "The volume that VASP's r²SCAN+rVV10 gave after the learned potential's quench.", "known_error": "It was 4% from the measured density (root mean square) in 45 oxide glasses and dense films.", "g_per_cm3": 3.24}, "thermal_conductivity": {"method": "Calculated by the harmonic theory of Allen and Feldman, in r²SCAN+rVV10 without spin, by our plane-wave PAW DFT code. That relaxed the cell's atoms again at its volume, to 0.003 eV/Å, and found its force constants by perturbation theory, at 500 eV and Γ. They were interpolated to 4×4×4 wavevectors, with the long-ranged forces of the Born charges. A mode's diffusivity sums its couplings to the others by the heat flux, and we gave that sum's delta function a Gaussian's standard deviation of 1.5 meV, which is four spacings of the lower half of the modes. The modes have Bose–Einstein statistics, and the structure is frozen at every temperature. Anharmonicity, the long free paths of sound waves, any electrons' heat and a film's interfaces are left out.", "known_error": "It usually reads low, and it failed its check on films. For about 55 bulk oxide glasses at room temperature, it gave a median 0.8 of the measured value, and 0.65 to 1.1 for eight in ten. About a quarter of those were measured as diffusivities, which we multiplied by our own heat capacities. For 19 oxide and nitride films the median was 0.8 too, but that range was 0.5 to 1.6, and it predicted the changes between one laboratory's films no better than assuming none. In–Zn and In–Ga–Zn oxides read 0.45 to 0.75, and no oxide of Hf or Zr could be checked. Other temperatures are nearly unchecked, and the cold values can be much lower still, as Si₃N₄'s was at 100 K.", "at_300_k_w_per_m_k": 0.79, "along_x_y_and_z_at_300_k_w_per_m_k": [0.725, 0.823, 0.82], "by_temperature_w_per_m_k": {"100 K": 0.393, "150 K": 0.542, "200 K": 0.65, "250 K": 0.729, "300 K": 0.79, "400 K": 0.874, "500 K": 0.927, "600 K": 0.961}}, "dielectric_response": {"method": "Perturbation theory in r²SCAN+rVV10 by our DFT code, on a shifted 2×2×2 mesh, with the ions' part from the harmonic modes at Γ. One soft mode can dominate that part in a cell.", "known_error": "These weren't themselves checked against measurements. In 356 oxide cells both constants were a median 2% above those of a method in VASP, whose static constant erred by about 25% against measured oxides. That one was 1.6 to 1.8 times too high for five of nine films with much La or Zr, and only 0.4 to 0.6 of the four highest measured constants, those of Nb₂O₅, SrTa₂O₆, LaLuO₃ and a bismuth borate.", "electronic_dielectric_constant": 2.61, "static_dielectric_constant": 6.93, "mean_born_charges_e": {"La": 3.82, "O": -1.77, "Si": 3.29}}, "run_times": ["r²SCAN+rVV10 relaxation, perturbation theory with a field and Allen–Feldman sums in our DFT code (96 atoms): 399 s on 16 vCPUs (AMD EPYC)."]}